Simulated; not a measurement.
{"formula": "La3Co4Sn4", "space_group": "I-43m", "property": "Bader charges", "method": {"name": "r²SCAN, with Bader's analysis of the density", "program": "our DFT code", "known_error": "In our tests on over 100 crystals, our DFT code's and VASP's mean charges of an element differed by 0.01 e in the median, and by about 0.3 e at most, in perchlorates, where our DFT code's match a calculation with all the electrons."}, "notes": ["A Bader charge is not an oxidation state: in a salt it's usually smaller, and in an alloy it also counts how the atoms share the space.", "Our own script averages the atoms' charges, and gives any maximum of the density on a bond between two like atoms of a non-metal or metalloid to those atoms.", "Electrons between the atoms, as in an electride, count as an atom's unless the density has a maximum there.", "The values leave out spin–orbit coupling.", "The remaining notes are on the crystal's structure and ground state.", "r²SCAN puts the magnetic metals Cr, Fe and Co too low in energy beside many of their compounds, so one that has been made can seem unstable, most of all where that element is among its competing phases.", "r²SCAN can give a metal moments that are too large, or that the real one lacks, and can choose the wrong order."], "caution": "The crystal's structure or ground state is in some doubt; see the notes after the results.", "values": {"mean_charges_e": {"La": 1.34, "Co": -0.32, "Sn": -0.69}, "mean_basin_volumes_Å3": {"La": 24.2, "Co": 15.1, "Sn": 28.0}}, "structure": {"cell": {"a": 7.881}, "sites": [["La", "6b", 0, 0.5, 0.5], ["Co", "8c", 0.1166, 0.1166, 0.1166], ["Sn", "8c", 0.3014, 0.3014, 0.3014]], "relaxed_in": "r²SCAN", "starting_structure": "a calculated one from the Alexandria database"}, "ground_state": {"method": "r²SCAN", "program": "our DFT code", "energy_above_hull_meV_per_atom": 170, "magnetic_order": "antiferromagnetic", "kind_of_order_is_decided_in_this_method": false}, "notes_on_the_results": {"notes": ["The remaining notes are on the crystal's structure and ground state.", "The magnetic order is undecided, since the lowest states are too close to rank with confidence.", "In its magnetic order, a distortion strains the crystal by up to 0.5% and shifts atoms by up to 0.05 Å, which is averaged out in the structure that is given."]}, "run_times": {"this_property": ["Our DFT code, r²SCAN single point with Bader charges (22 atoms, 256 k-points, spin-polarised): 3.3 min on 16 vCPUs (AMD EPYC)."]}}